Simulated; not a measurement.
{"formula": "Tl3VSb3Se8", "space_group": "R-3m", "property": "Bader charges", "method": {"name": "r²SCAN+rVV10, with Bader's analysis of the density", "program": "our DFT code", "known_error": "In our tests on over 100 crystals, our DFT code's and VASP's mean charges of an element differed by 0.01 e in the median, and by about 0.3 e at most, in perchlorates, where our DFT code's match a calculation with all the electrons."}, "notes": ["A Bader charge is not an oxidation state: in a salt it's usually smaller, and in an alloy it also counts how the atoms share the space.", "Our own script averages the atoms' charges, and gives any maximum of the density on a bond between two like atoms of a non-metal or metalloid to those atoms.", "Electrons between the atoms, as in an electride, count as an atom's unless the density has a maximum there.", "The values leave out spin–orbit coupling.", "The remaining notes are on the crystal's structure and ground state.", "Without a U, r²SCAN+rVV10 can turn an insulating sulfide or selenide with moments into a metal, as r²SCAN did GaV₄S₈ in our tests, though most such metals had no gap in HSE06 either.", "r²SCAN+rVV10 can give a metal moments that are too large, or that the real one lacks, and can choose the wrong order."], "structure": {"cell": {"a": 8.029, "c": 22.662}, "sites": [["Tl", "9d", 0.5, 0, 0.5], ["V", "3a", 0, 0, 0], ["Sb", "9e", 0.5, 0, 0], ["Se", "6c", 0, 0, 0.2611], ["Se", "18h", 0.1543, 0.8457, 0.0655]], "relaxed_in": "r²SCAN+rVV10", "starting_structure": "a calculated one from the Alexandria database"}, "values": {"mean_charges_e": {"Tl": 0.56, "V": 1.41, "Sb": 1.05, "Se": -0.78}, "mean_basin_volumes_Å3": {"Tl": 30.0, "V": 11.2, "Sb": 21.6, "Se": 30.8}}, "ground_state": {"method": "r²SCAN+rVV10", "program": "our DFT code", "energy_above_hull_meV_per_atom": 28, "magnetic_order": "antiferromagnetic"}, "notes_on_the_results": {"notes": ["The basins leave out 2% of the cell, where the density is under 0.001 electrons per bohr³."]}, "run_times": {"this_property": ["Our DFT code, r²SCAN+rVV10 single point with Bader charges (30 atoms, 108 k-points, spin-polarised): 3.7 min on 16 vCPUs (Intel Xeon)."]}}